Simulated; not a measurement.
{"formula": "CoCr2Se3S", "space_group": "Cm", "property": "infrared spectrum", "method": {"name": "r²SCAN, from the harmonic vibrations at Γ and the Born charges, with those charges from Berry phases, and with the electronic permittivity in HSE06", "program": "dft", "known_error": "In our tests of r²SCAN on 200 measured infrared and Raman lines of 41 crystals, half of the frequencies were within 1.6% and nine in ten within 7%, soft ones worst, but no intensity was compared with a measurement; none of those tests was on a magnet."}, "notes": ["In our tests HSE06's electronic permittivity was 5% below the measured one in MnO, and 7 to 25% below PBEsol+U's in four oxides.", "By symmetry, the optical modes are 12A′ + 6A″, seen in both Raman and infrared spectra.", "Only a few kinds of bond are examined in naming a mode's motion, so it may also stretch others.", "The lines are at their harmonic, transverse frequencies. Stability away from Γ wasn't calculated. Intensities are areas, averaged over directions and for a mole of the formula as it's written. A relative one has the largest as 100. Brackets give the direction of the field that is absorbed. Only the main shares of the kinetic energy are given.", "The remaining notes are on the crystal's structure and ground state.", "r²SCAN's large moments can open a gap in a chalcogenide or pnictide of Fe, Co or Ni that is really a metal, as FeSe is, though a real gap may also be over twice as wide.", "r²SCAN can choose the wrong magnetic order, or give one to a crystal that really has none."], "caution": "Some of these results are doubtful; see the notes after them.", "structure": {"cell": {"a": 13.128, "b": 3.608, "c": 6.187, "beta": 118.71}, "sites": [["Co", "2a", 0, 0, 0], ["Cr", "2a", 0.2511, 0, 0.2605], ["Cr", "2a", 0.7366, 0, 0.6968], ["Se", "2a", 0.361, 0, 0.0139], ["Se", "2a", 0.6276, 0, 0.9507], ["Se", "2a", 0.8776, 0, 0.5347], ["S", "2a", 0.1249, 0, 0.4349]], "relaxed_in": "r²SCAN", "starting_structure": "a calculated one from the Materials Project"}, "values": {"infrared_active_lines": 18, "strongest_line_cm-1": 306, "its_intensity_km_per_mol": 284, "total_intensity_km_per_mol": 1538, "highest_polar_longitudinal_frequency_cm-1": 346, "lines": [{"frequency_cm-1": 108, "symmetry": "A″ (∥ b)", "relative_intensity": 13, "raman_active": true, "kinetic_energy": "Co 74%, Se 15%"}, {"frequency_cm-1": 121, "symmetry": "A′ (⊥ b)", "relative_intensity": 0, "raman_active": true, "kinetic_energy": "Se 79%, Cr 16%"}, {"frequency_cm-1": 121, "symmetry": "A″ (∥ b)", "relative_intensity": 2, "raman_active": true, "kinetic_energy": "Se 52%, Cr 32%"}, {"frequency_cm-1": 140, "symmetry": "A′ (⊥ b)", "relative_intensity": 32, "raman_active": true, "kinetic_energy": "Co 50%, Se 38%"}, {"frequency_cm-1": 150, "symmetry": "A′ (⊥ b)", "relative_intensity": 67, "raman_active": true, "kinetic_energy": "Co 52%, Se 45%"}, {"frequency_cm-1": 162, "symmetry": "A′ (⊥ b)", "relative_intensity": 16, "raman_active": true, "kinetic_energy": "Co 36%, Se 32%, Cr 29%"}, {"frequency_cm-1": 162, "symmetry": "A″ (∥ b)", "relative_intensity": 6, "raman_active": true, "kinetic_energy": "Se 92%"}, {"frequency_cm-1": 170, "symmetry": "A″ (∥ b)", "relative_intensity": 73, "raman_active": true, "kinetic_energy": "Se 57%, Cr 26%"}, {"frequency_cm-1": 179, "symmetry": "A′ (⊥ b)", "relative_intensity": 0, "raman_active": true, "kinetic_energy": "Se 55%, Cr 19%, Co 16%"}, {"frequency_cm-1": 184, "symmetry": "A′ (⊥ b)", "relative_intensity": 0, "raman_active": true, "kinetic_energy": "Se 83%"}, {"frequency_cm-1": 218, "symmetry": "A′ (⊥ b)", "relative_intensity": 0, "raman_active": true, "kinetic_energy": "Se 48%, Cr 31%, S 21%"}, {"frequency_cm-1": 229, "symmetry": "A′ (⊥ b)", "relative_intensity": 11, "raman_active": true, "kinetic_energy": "Se 51%, Cr 35%"}, {"frequency_cm-1": 249, "symmetry": "A″ (∥ b)", "relative_intensity": 51, "raman_active": true, "kinetic_energy": "Cr 69%, Se 29%"}, {"frequency_cm-1": 251, "symmetry": "A′ (⊥ b)", "relative_intensity": 55, "raman_active": true, "kinetic_energy": "Cr 61%, Se 33%"}, {"frequency_cm-1": 279, "symmetry": "A′ (⊥ b)", "relative_intensity": 9, "raman_active": true, "kinetic_energy": "Cr 71%, Se 24%"}, {"frequency_cm-1": 306, "symmetry": "A″ (∥ b)", "relative_intensity": 100, "raman_active": true, "kinetic_energy": "S 66%, Cr 33%", "motion": "stretches Cr–S"}, {"frequency_cm-1": 321, "symmetry": "A′ (⊥ b)", "relative_intensity": 80, "raman_active": true, "kinetic_energy": "S 65%, Cr 30%", "motion": "stretches Cr–S"}, {"frequency_cm-1": 339, "symmetry": "A′ (⊥ b)", "relative_intensity": 25, "raman_active": true, "kinetic_energy": "S 63%, Cr 35%", "motion": "stretches Cr–S"}]}, "ground_state": {"method": "r²SCAN", "program": "dft", "energy_above_hull_meV_per_atom": 43, "magnetic_order": "antiferromagnetic"}, "notes_on_the_results": {"notes": ["The second strongest line, at 321 cm⁻¹, is 80% as strong as the strongest, so a small error could make them change places.", "The Born charges, as means over directions and each element's atoms, are 2.40 for Co, 2.03 for Cr, −1.68 for Se and −1.42 for S. A line's dipole needn't follow from the mean Born charges, since their principal values run from 0.74 to 3.85 for Co, from 0.38 to 3.04 for Cr, from −2.82 to −0.48 for Se and from −1.97 to −0.74 for S."]}, "run_times": {"this_property": ["r²SCAN finite-difference Γ-point phonons with their ground state (14 atoms, 160 k-points, spin-polarised): 18 min on 16 vCPUs (Intel Xeon).", "r²SCAN single point with Berry-phase polarisation, 15 runs (14 atoms, 10×10×10 k-mesh, spin-polarised): 2.9 to 7.9 min each on 16 vCPUs, summing to 74 min.", "r²SCAN single point with Berry-phase polarisation, 14 runs (14 atoms, 10×10×10 k-mesh, spin-polarised): 2.5 to 9.7 min each on 32 vCPUs, summing to 80 min.", "HSE06 single point (14 atoms, 36 k-points, spin-polarised): 2.1 min on 16 vCPUs (Intel Xeon).", "HSE06 DFPT permittivity and Born charges with their ground state (14 atoms, 36 k-points, further k-points of its own for the field's response, spin-polarised): 86 min on 32 vCPUs (Intel Xeon).", "Together these used 113 vCPU-hours."]}}